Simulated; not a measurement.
{"material": "Cmcm ZrSi₂(010) on Pm-3m Pd₃Sn(100)", "family": "joints between two conductors", "design": {"substrate": "Pd3Sn", "film": "ZrSi2", "fit": 1}, "method": "One abrupt interface between two stoichiometric slabs in vacuum, at 0 K, with the film strained to the substrate. Indices are on the axes of each space group's standard setting. Each crystal was relaxed beforehand in r²SCAN+rVV10 in VASP. The learned potential PET-MAD ranked its faces and endings, and with D3 chose the arrangement, and but for magnetic metals and some other magnets set the film's thinning and inner displacements and each slab's far face, which DFT holds as they are. r²SCAN+rVV10 in our DFT code (PAW, 480 eV, dipole correction) relaxed up to 6 Å on each side of the interface, and the same atoms of each slab alone, for up to three pairs of endings. The values are those of the pair with the highest work of separation less the cost of its two cuts, which is the potential's less what the bare slabs gain in DFT.", "check_against_measurements": {"summary": "The works were compared with published values for 30 pairs. The 6 pairs of solid elements, whose values rest on estimated surface energies, were 0.27 J/m² off (root mean square), but the 24 of a metal on a carbide, nitride or boride, mostly measured as liquid drops and then raised by 28% (the median by which the solid metals' calculated surface energies exceed their liquids' measured surface tensions), were 1.3 J/m² too high on average, and their differences hardly beat predicting none (1.15 against 1.26 J/m²). The work functions of 41 faces, nearly all of elements, were 0.31 eV off, and 0.11 eV too low on average. Works between other compounds, and the distance, are unchecked. About a fifth of the library was added after this comparison: most of its magnets, ordered alloys and semimetals, every crystal of over 24 atoms, and those with Pr, Nd or a noble gas.", "properties": {"work of separation": {"bar": "missed, with an error in a change of 1.18 J/m², against a bar of 0.45 and 1.44 for predicting no change", "least_change_taken_as_resolved": "1.45 J/m²"}, "contact potential": {"bar": "missed, with an error in a change of 0.41 eV, against a bar of 0.30 and 0.82 for predicting no change", "least_change_taken_as_resolved": "0.45 eV"}}}, "warnings": ["Nothing tests how far the two crystals would react in time, or whether this interface could be grown. Other faces, endings or oxygen contents can give very different values."], "substrate": {"formula": "Pd3Sn", "space_group": "Pm-3m", "lattice_lengths_A": [3.993, 3.993, 3.993], "face": "(100)", "cells_in_the_ending": 1, "outer_planes_before_relaxing": "Pd₂, PdSn at 2.0 Å", "on_the_relaxed_bare_face": "each element's outermost atom lies at a depth of 0.0 Å for Pd and 1.8 Å for Sn", "bare_work_function_eV": 5.01}, "film": {"formula": "ZrSi2", "space_group": "Cmcm", "lattice_lengths_A": [3.682, 14.811, 3.664], "face": "(010)", "cells_in_the_ending": 1, "outer_planes_before_relaxing": "Si, Zr at 0.8 Å, Si₂ at 2.9 Å", "on_the_relaxed_bare_face": "each element's outermost atom lies at a depth of 0.0 Å for Si and 0.7 Å for Zr", "note": "The lattice lengths are the unstrained crystal's, and the bare levels the strained film's.", "bare_work_function_eV": 4.37}, "fit": "5 cells of ZrSi₂(010) on 4 of Pd₃Sn(100), with [201] along [010], in 63.8 Å² and 108 atoms; the film is strained by −2.5% and −3.0% in the plane and +2.5% along its normal", "values": {"work_of_separation_J_per_m2": 4.43, "shortest_distance_across_A": 2.31, "contact_potential_eV": -0.63}, "standard_errors": {"work_of_separation_J_per_m2": 0.02, "contact_potential_eV": 0.53, "shortest_distance_across_A": 0.04}, "definitions": {"work_of_separation_J_per_m2": "The energy to part the interface into two relaxed slabs, with the film still strained.", "shortest_distance_across_A": "The shortest distance between an atom of the substrate and one of the film.", "contact_potential_eV": "The film's work function less the substrate's, on the bare faces that join.", "standard_errors": "Rough allowances for tied endings, a field in a slab, charge in r²SCAN's bands or a semimetal's gap on the k-mesh. They aren't statistical, and leave out the method's own error."}, "search": ["the learned potential PET-MAD, with D3's dispersion, relaxed 48 placings of 6 pairs of endings, and has a work of separation of 4.50 J/m² for this one", "Pd₃Sn ends, before relaxing and in one cell of its face, in Pd₂, PdSn at 2.0 Å", "ZrSi₂ ends, before relaxing and in one cell of its face, in Si, Zr at 0.8 Å, Si₂ at 2.9 Å"], "other_endings": ["in the same DFT with ZrSi₂ ending in Si₂, Zr at 2.1 Å, Si at 2.9 Å, which ranks 0.08 J/m² behind: contact potential +0.43 eV and work of separation 4.47 J/m², with a bare work function of 5.43 eV for ZrSi₂ and Si–Pd nearest across (its joined cell's furthest atom, of Pd, moved 0.70 Å)", "in the same DFT with ZrSi₂ ending in Zr, Si at 0.8 Å, Si at 2.3 Å, which ranks 0.67 J/m² behind: contact potential −1.60 eV and work of separation 3.85 J/m², with a bare work function of 3.41 eV for ZrSi₂ and Zr–Pd nearest across (its joined cell's furthest atom, of Pd, moved 0.39 Å)", "another pair of endings ties with the first, in this ranking or in the potential's alone, so its values could have come first"], "bonding": "shortest distance across 2.31 Å (Si–Pd, the film's atom first); contacts within 1.17 times their covalent radii and 0.7 Å of both atoms' shortest: Si–Pd 25.1 per nm² at 2.31–2.50 Å", "structure": {"cell_A": [[7.986, 0.0, 0.0], [0.0, 7.986, 0.0], [0.0, 0.0, 38.4]], "symbols": "Pd Sn Pd Pd Pd Sn Pd Pd Pd Sn Pd Pd Pd Sn Pd Pd Pd Sn Pd Pd Pd Sn Pd Pd Pd Sn Pd Pd Pd Sn Pd Pd Pd Sn Pd Pd Pd Sn Pd Pd Pd Sn Pd Pd Pd Sn Pd Pd Si Zr Si Si Zr Si Si Zr Si Si Zr Si Si Zr Si Si Zr Si Si Zr Si Si Zr Si Si Zr Si Si Zr Si Si Zr Si Si Zr Si Si Zr Si Si Zr Si Si Zr Si Si Zr Si Si Zr Si Si Zr Si Si Zr Si Si Zr Si", "substrate_atoms": 48, "positions_from_the_learned_potential_A": [[2.0, 2.0, 6.52], [7.98, 0.0, 6.55], [7.98, 2.0, 8.48], [2.0, 0.0, 8.48], [1.99, 2.0, 10.47], [7.99, 7.99, 10.5], [0.01, 2.01, 12.47], [1.99, 0.0, 12.48], [2.0, 2.0, 14.6], [0.01, 0.01, 14.37], [0.0, 2.32, 16.53], [1.15, 7.77, 16.74], [2.0, 5.99, 6.52], [7.98, 3.99, 6.55], [7.98, 5.99, 8.48], [2.0, 3.99, 8.48], [1.99, 5.99, 10.47], [7.99, 3.99, 10.5], [0.0, 5.99, 12.48], [2.0, 4.0, 12.48], [2.01, 5.99, 14.59], [7.97, 4.0, 14.37], [0.23, 5.14, 16.74], [2.86, 4.22, 16.75], [5.99, 2.0, 6.52], [3.99, 0.0, 6.55], [3.99, 2.0, 8.48], [5.99, 0.0, 8.48], [5.99, 2.0, 10.47], [3.99, 7.99, 10.5], [3.98, 1.99, 12.47], [6.0, 7.98, 12.47], [6.0, 2.0, 14.48], [4.01, 7.98, 14.37], [4.01, 1.68, 16.54], [6.32, 0.01, 16.54], [5.99, 5.99, 6.52], [3.99, 3.99, 6.55], [3.99, 5.99, 8.48], [5.99, 3.99, 8.48], [5.99, 5.99, 10.47], [3.99, 3.99, 10.5], [3.99, 6.0, 12.48], [5.98, 4.01, 12.47], [5.98, 6.0, 14.6], [3.99, 3.97, 14.37], [3.77, 6.85, 16.75], [5.67, 4.0, 16.53], [2.01, 2.01, 31.88], [4.4, 1.21, 31.2], [2.81, 0.41, 29.06], [3.6, 2.8, 29.06], [2.01, 2.0, 26.9], [4.4, 1.21, 26.04], [0.41, 1.2, 24.5], [2.8, 0.41, 23.64], [1.21, 7.58, 21.45], [2.0, 2.0, 21.46], [3.67, 2.85, 19.36], [2.77, 0.57, 18.22], [6.8, 0.41, 31.88], [1.21, 7.6, 31.2], [7.6, 6.8, 29.06], [0.41, 1.21, 29.06], [6.8, 0.41, 26.9], [1.21, 7.59, 26.04], [5.2, 7.59, 24.5], [7.59, 6.8, 23.64], [6.0, 6.0, 21.45], [6.78, 0.4, 21.48], [0.33, 1.16, 19.36], [7.43, 6.76, 18.22], [3.6, 6.8, 31.88], [6.0, 6.0, 31.2], [4.4, 5.2, 29.06], [5.2, 7.6, 29.06], [3.6, 6.8, 26.9], [6.0, 6.0, 26.04], [2.0, 6.0, 24.5], [4.4, 5.2, 23.64], [2.8, 4.41, 21.45], [3.59, 6.79, 21.45], [5.15, 7.67, 19.36], [4.56, 5.23, 18.22], [0.41, 5.2, 31.88], [2.8, 4.4, 31.2], [1.21, 3.6, 29.06], [2.01, 6.0, 29.06], [0.41, 5.2, 26.9], [2.81, 4.4, 26.04], [6.8, 4.4, 24.5], [1.21, 3.6, 23.64], [7.6, 2.79, 21.48], [0.42, 5.2, 21.45], [2.0, 6.0, 19.24], [1.23, 3.44, 18.22], [5.2, 3.6, 31.88], [7.6, 2.8, 31.2], [6.0, 2.01, 29.06], [6.8, 4.4, 29.06], [5.2, 3.6, 26.9], [7.6, 2.8, 26.04], [3.6, 2.8, 24.5], [6.0, 2.0, 23.64], [4.39, 1.22, 21.48], [5.21, 3.61, 21.49], [6.84, 4.33, 19.36], [6.0, 2.01, 17.87]], "relaxed_positions_A": [[2.0, 2.0, 6.52], [7.98, 0.0, 6.55], [7.98, 2.0, 8.48], [2.0, 0.0, 8.48], [1.99, 2.0, 10.47], [7.99, 7.99, 10.5], [0.0, 1.99, 12.46], [2.0, 0.0, 12.48], [2.0, 2.0, 14.59], [0.0, 0.01, 14.35], [0.01, 2.38, 16.55], [1.18, 7.81, 16.73], [2.0, 5.99, 6.52], [7.98, 3.99, 6.55], [7.98, 5.99, 8.48], [2.0, 3.99, 8.48], [1.99, 5.99, 10.47], [7.99, 3.99, 10.5], [-0.0, 5.99, 12.48], [1.99, 3.99, 12.48], [2.0, 5.99, 14.62], [7.98, 4.0, 14.35], [0.19, 5.17, 16.73], [2.82, 4.18, 16.73], [5.99, 2.0, 6.52], [3.99, 0.0, 6.55], [3.99, 2.0, 8.48], [5.99, 0.0, 8.48], [5.99, 2.0, 10.47], [3.99, 7.99, 10.5], [3.99, 2.0, 12.46], [5.99, 7.98, 12.46], [5.99, 2.0, 14.49], [4.0, 7.99, 14.35], [3.98, 1.62, 16.55], [6.37, -0.01, 16.55], [5.99, 5.99, 6.52], [3.99, 3.99, 6.55], [3.99, 5.99, 8.48], [5.99, 3.99, 8.48], [5.99, 5.99, 10.47], [3.99, 3.99, 10.5], [3.99, 5.99, 12.48], [5.99, 4.0, 12.46], [5.99, 5.99, 14.59], [3.99, 3.99, 14.35], [3.81, 6.82, 16.73], [5.61, 4.01, 16.55], [2.0, 2.0, 31.91], [4.4, 1.2, 31.22], [2.8, 0.41, 29.08], [3.6, 2.8, 29.09], [2.0, 2.0, 26.92], [4.4, 1.2, 26.06], [0.4, 1.2, 24.52], [2.8, 0.4, 23.66], [1.2, 7.59, 21.46], [2.0, 2.0, 21.47], [3.67, 2.82, 19.36], [2.78, 0.52, 18.25], [6.79, 0.41, 31.91], [1.2, 7.59, 31.22], [7.6, 6.79, 29.08], [0.41, 1.2, 29.09], [6.79, 0.4, 26.92], [1.2, 7.59, 26.06], [5.2, 7.59, 24.52], [7.59, 6.79, 23.66], [5.99, 5.99, 21.47], [6.78, 0.4, 21.5], [0.34, 1.18, 19.36], [7.48, 6.77, 18.25], [3.6, 6.79, 31.91], [6.0, 6.0, 31.22], [4.4, 5.2, 29.08], [5.2, 7.59, 29.09], [3.6, 6.79, 26.92], [6.0, 5.99, 26.06], [2.0, 5.99, 24.52], [4.4, 5.2, 23.66], [2.8, 4.4, 21.46], [3.59, 6.8, 21.46], [5.17, 7.66, 19.36], [4.51, 5.22, 18.25], [0.4, 5.2, 31.91], [2.8, 4.4, 31.22], [1.21, 3.6, 29.08], [2.0, 6.0, 29.09], [0.4, 5.2, 26.92], [2.8, 4.4, 26.06], [6.79, 4.4, 24.52], [1.2, 3.6, 23.66], [7.6, 2.79, 21.5], [0.41, 5.19, 21.46], [2.0, 5.99, 19.25], [1.23, 3.48, 18.25], [5.2, 3.6, 31.91], [7.59, 2.8, 31.22], [6.0, 2.0, 29.08], [6.79, 4.4, 29.09], [5.2, 3.6, 26.92], [7.59, 2.8, 26.06], [3.6, 2.8, 24.52], [5.99, 2.0, 23.66], [4.39, 1.21, 21.5], [5.2, 3.61, 21.5], [6.82, 4.33, 19.36], [5.99, 2.0, 17.78]], "largest_force_eV_per_A": 0.018}, "run_times": ["structure search with the learned potential PET-MAD and D3 (108 atoms): 283 s on 16 vCPUs (AMD EPYC).", "r²SCAN+rVV10 relaxation of a slab in our DFT code, 7 runs (48 to 108 atoms): 26 to 199 s each on 16 vCPUs (AMD EPYC).", "r²SCAN+rVV10 single point of a slab in our DFT code, 7 runs (48 to 108 atoms): 16 to 201 s each on 16 vCPUs (AMD EPYC, Intel Xeon)."]}